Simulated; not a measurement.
{"formula": "ScMgCu2Ga2", "space_group": "P-3m1", "property": "electric field gradients and quadrupole couplings", "method": {"name": "r²SCAN", "program": "dft", "known_error": "In our tests on 74 crystals, 83 quadrupole couplings of various elements lay typically 10% from the measured ones, and within 25% four times in five, though small ones can be far off."}, "notes": ["The gradients are for atoms at rest. Vzz is the tensor's principal value of largest size. A coupling is the size of eQVzz/h, for the isotope's tabulated quadrupole moment Q (Stone, IAEA, INDC(NDS)-0833, 2021)."], "caution": "Some of these results are doubtful; see the notes after them.", "structure": {"cell": {"a": 4.25, "c": 6.131}, "sites": [["Sc", "1a", 0, 0, 0], ["Mg", "1b", 0, 0, 0.5], ["Cu", "2d", "1/3", "2/3", 0.2427], ["Ga", "2d", "1/3", "2/3", 0.7598]], "relaxed_in": "r²SCAN", "starting_structure": "a calculated one from the Alexandria database"}, "values": {"sites": {"Sc": {"Vzz_1e21_V_per_m2": -0.23, "asymmetry": 0.0, "isotope": "45Sc", "quadrupole_coupling_size_MHz": 1.22, "highest_NQR_line_MHz": 0.262}, "Mg": {"Vzz_1e21_V_per_m2": -0.95, "asymmetry": 0.0, "isotope": "25Mg", "quadrupole_coupling_size_MHz": 4.59, "highest_NQR_line_MHz": 1.38}, "Cu": {"Vzz_1e21_V_per_m2": 4.89, "asymmetry": 0.0, "Vzz_axis": "along c", "isotope": "63Cu", "quadrupole_coupling_size_MHz": 26.0, "highest_NQR_line_MHz": 13.0}, "Ga": {"Vzz_1e21_V_per_m2": 13.2, "asymmetry": 0.0, "isotope": "69Ga", "quadrupole_coupling_size_MHz": 54.4, "highest_NQR_line_MHz": 27.2}}}, "ground_state": {"method": "r²SCAN", "program": "dft", "energy_above_hull_meV_per_atom": 51, "magnetic_order": "none"}, "notes_on_the_results": {"notes": ["By Löwdin's projections, Cu's d orbitals hold 9.71 electrons, and dxy + dx²−y² − (dxz + dyz)/2 − dz² is −0.04, with z along the axis of Vzz. These counts move charge from anions to cations, so they compare only between sites with like neighbours, and to about 0.03 electron. A positive imbalance makes Vzz more positive, but uneven p orbitals, which aren't counted, often outweigh it.", "At Sc, Mg and Ga, a coarser mesh of k-points may change the gradient by up to a quarter, or by 0.04 × 10²¹ V/m² where it is small."]}, "run_times": {"this_property": ["r²SCAN single point with electric field gradients (6 atoms, 5,082 k-points): 14 s on 16 vCPUs (AMD EPYC).", "r²SCAN single point with electric field gradients (6 atoms, 2,304 k-points): 20 s on 4 vCPUs (AMD EPYC).", "r²SCAN single point (6 atoms, 1,176 k-points): 16 s on 4 vCPUs (AMD EPYC).", "Together these used 6.1 vCPU-minutes."]}}